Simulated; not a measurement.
{"formula": "Cs2HgU3S8", "space_group": "Cm", "property": "relaxed structure and formation energy", "method": {"name": "r²SCAN+rVV10", "program": "dft", "known_error": "On compounds of Pa to Cm in our tests, with or without rVV10, it missed over 50 measured formation enthalpies by 0.07 to 0.08 eV per atom and 147 volumes by 2.2% on average. Its competing phases and elements may have used any of our builds. Put on one zero, their energies agreed within 0.13 meV per atom in nine of ten, but about one magnetic run in fifty ended in another state."}, "notes": ["A learned potential took the relaxation's first steps, and DFT finished it. No distortion of lower symmetry was looked for, except any that an order of spins or orbitals brings, so the crystal may be unstable against one.", "The values with spin–orbit coupling rest on a further run, with no atom moved and the spins started along c. All the others leave it out. With Pa to Cm we haven't tested the coupling's effect on the formation energy against measurement, and it can differ much between functionals and between programs.", "The hull is built from a list of measured and predicted phases of these elements, in the same method. Most of those were relaxed by a learned potential and then loosely by DFT, which in a few left the potential's cell as it was.", "In our tests the cohesive energies of Th to Cm missed by up to 1 eV per atom.", "A label such as Cs1 counts that element's sites, in the structure's order.", "Our list of phases has no other structure of this formula, so none was compared.", "A partly filled 5f shell has several states in r²SCAN, and a calculation can end in one that is up to 0.1 eV per atom above the lowest, with another gap and another ranking of the magnetic orders. An order of the 5f electrons can distort a crystal far more here than it really does: in our tests it strained a cubic one by 3.5%.", "The moments on uranium are the spins alone, without the orbital moment, which opposes the spin and is usually as large or larger. The real moments on uranium, and their order, may be quite different, or they may vanish.", "Uranium has no stable isotope, so this crystal is radioactive.", "r²SCAN+rVV10 can give a metal moments that are too large, or that the real one lacks, and can choose the wrong order."], "caution": "Some of these results are doubtful; see the notes after them.", "values": {"formation_energy_eV_per_atom": -1.458, "energy_above_hull_meV_per_atom": 102, "cohesive_energy_eV_per_atom": 4.67, "band_gap_eV": 0.0, "states_at_fermi_level_per_eV_per_atom": 0.14, "unenhanced_sommerfeld_coefficient_mJ_per_K2_per_mol_of_atoms": 0.34, "density_g_per_cm3": 5.18, "volume_Å3_per_atom": 32.92, "magnetic_order": "ferromagnetic", "kind_of_order_is_decided_in_this_method": false, "net_moment_μB_per_formula_unit": 4.0, "formation_energy_with_spin_orbit_eV_per_atom": -1.471, "band_gap_with_spin_orbit_eV": 0.0, "states_at_fermi_level_with_spin_orbit_per_eV_per_atom": 0.22, "dimensions_of_bonding": 3, "is_polar": true, "nearest_neighbours_Å": {"U–S": 2.6, "Hg–S": 2.99, "Cs–S": 3.41}, "neighbours": {"Cs1": "6 S (1 at 3.46, 4 at 3.47 and 1 at 3.97 Å) [1 more S at 4.65 Å]", "Cs2": "6 S (4 at 3.41 to 3.52 and 2 at 4.24 Å) and 1 Hg at 3.61 Å [distorted CsS₆ trigonal prism]", "Hg": "3 S (1 at 2.99 and 2 at 3.43 Å) and 1 Cs at 3.61 Å [HgS₃, with angles of 75 and 86°; 1 more S at 3.64 Å]", "U1": "6 S (4 at 2.60, 1 at 2.69 and 1 at 2.72 Å) [US₆ octahedron, angles 83 to 98°]", "U2": "6 S at 2.60 to 2.76 Å [US₆ octahedron, angles 81 to 99°]", "S1": "3 U (1 at 2.72 and 2 at 2.76 Å) and 2 Cs at 3.52 and 3.97 Å", "S2 and S6": "2 U at 2.60 to 2.65 Å (99 to 101° apart) and 2 Cs at 3.41 to 3.48 Å", "S3": "2 U at 2.60 Å (99° apart) and 1 Hg at 2.99 Å", "S4": "3 U (1 at 2.69 and 2 at 2.73 Å)", "S5": "2 U at 2.60 and 2.63 Å (100° apart), 1 Hg at 3.43 Å and 2 Cs at 3.47 and 4.24 Å"}, "shortest_distances_of_other_pairs_Å": {"U–U": 3.94}, "lowest_mixture_of_other_formulas": [{"formula": "CsU2S5", "space_group": "Immm", "share_of_atoms": 0.714, "formation_energy_eV_per_atom": -1.702, "structure_is_from": "Alexandria"}, {"formula": "Cs2U2S5", "space_group": "Cmce", "share_of_atoms": 0.161, "formation_energy_eV_per_atom": -1.762, "structure_is_from": "Alexandria"}, {"formula": "Cs2Hg3S4", "space_group": "Ibam", "share_of_atoms": 0.08, "formation_energy_eV_per_atom": -0.75, "structure_is_from": "the Materials Project"}, {"formula": "Hg", "share_of_atoms": 0.045}], "energy_above_that_mixture_meV_per_atom": 102}, "structure": {"cell": {"a": 14.039, "b": 7.926, "c": 8.785, "beta": 109.45}, "sites": [["Cs", "2a", 0, 0, 0], ["Cs", "2a", 0.3374, 0, 0.0415], ["Hg", "2a", 0.5569, 0, 0.9148], ["U", "2a", 0.9378, 0, 0.4912], ["U", "4b", 0.1901, 0.2515, 0.497], ["S", "2a", 0.1372, 0, 0.6714], ["S", "2a", 0.2215, 0, 0.3267], ["S", "2a", 0.6631, 0, 0.6709], ["S", "2a", 0.7392, 0, 0.3218], ["S", "4b", 0.3857, 0.2644, 0.654], ["S", "4b", 0.4943, 0.267, 0.3314]], "relaxed_in": "r²SCAN+rVV10", "before_relaxation": {"source": "a calculated one from the Alexandria database", "space_group": "R3m", "cell": {"a": 8.076, "c": 25.731}, "sites": [["Cs", "3a", 0, 0, 0], ["Cs", "3a", 0, 0, 0.3607], ["Hg", "3a", 0, 0, 0.6389], ["U", "9b", 0.1659, 0.8341, 0.8346], ["S", "3a", 0, 0, 0.2227], ["S", "3a", 0, 0, 0.7803], ["S", "9b", 0.1498, 0.8502, 0.1138], ["S", "9b", 0.1819, 0.8181, 0.5544]]}}, "notes_on_the_results": {"notes": ["The states at the Fermi level are averaged over about 0.1 eV. Its bands overlap so little that this average may be what gives it most of them, so they and the Sommerfeld coefficient are only rough.", "The crystal's relaxation began in space group R3m with 14 atoms in the primitive cell, and didn't keep that symmetry.", "Through its 3 S, Hg shares corners with 6 U. Through its 6 S, each U shares edges with 4 U, and corners with 2 Hg. That count leaves out Cs.", "The formation energy is relative to bcc Cs, solid Hg, α-U and orthorhombic S₈.", "The magnetic order is undecided, since the lowest states are too close to rank with confidence.", "Any gap is under 0.05 eV, as the valence and conduction bands touch or nearly do. They are at most 0.01 eV apart. r²SCAN puts the filled 5f levels of uranium too high and the empty ones too low, which can close a gap, and then makes its magnetic order unreliable.", "With spin–orbit coupling any gap is at most 0.05 eV.", "Its bands, in r²SCAN+rVV10, touch or overlap only slightly, and that functional can close a real gap."]}, "run_times": {"relaxation_and_ground_state": ["The learned potential PET-OMat, first guess at the structure, which DFT may not use (14 atoms): 8 s on 4 vCPUs (Intel Xeon).", "r²SCAN+rVV10 single point (14 atoms, 25 k-points, spin-polarised): 3.5 min on 4 vCPUs (Intel Xeon).", "r²SCAN+rVV10 relaxation, 8 runs (spin-polarised): from 3.0 min (14 atoms, 200 k-points, 2 steps) to 1.8 h (28 atoms, 50 k-points, 30 steps) on 16 vCPUs, summing to 5.0 h.", "r²SCAN+rVV10 single point (14 atoms, 108 k-points, light settings): 36 s on 4 vCPUs (Intel Xeon).", "r²SCAN+rVV10 single point, 24 runs (spin-polarised): from 10 s (14 atoms, 128 k-points, light settings) to 2.8 min (28 atoms, 54 k-points, light settings) on 16 vCPUs, summing to 27 min.", "r²SCAN+rVV10 single point with band energies, 4 runs (14 atoms, 200 k-points, spin-polarised): from 40 s (bands at 60 k-points) to 2.1 min (bands at 159 k-points) on 16 vCPUs, summing to 5.8 min.", "r²SCAN+rVV10 single point with density of states (14 atoms, 48 k-points, 384-point k-mesh for the density of states, spin-polarised): 3.1 min on 16 vCPUs (Intel Xeon).", "r²SCAN+rVV10+SOC single point with density of states (14 atoms, 48 k-points, 384-point k-mesh for the density of states): 39 min on 16 vCPUs (Intel Xeon).", "r²SCAN+rVV10+SOC single point with band energies (14 atoms, 48 k-points, bands at 15 k-points): 82 s on 16 vCPUs (Intel Xeon).", "Together these used 100 vCPU-hours."]}}